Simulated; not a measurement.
{"formula": "TlMnSbS3", "space_group": "P2_1/m", "property": "relaxed structure and formation energy", "method": {"name": "r²SCAN+rVV10", "program": "our DFT code"}, "notes": ["A learned potential took the relaxation's first steps, and DFT finished it. No distortion of lower symmetry was looked for, except any that an order of spins or orbitals brings, so the crystal may be unstable against one.", "The values with spin–orbit coupling rest on a further run, with no atom moved and the spins started along c. All the others leave it out. In our tests on six compounds, our DFT code and VASP differed by 0.01 eV per atom on average in the coupling's effect on the formation energy.", "The hull is built from a list of measured and predicted phases of these elements, in the same method. Most of those were relaxed by a learned potential and then loosely by DFT, which in a few left the potential's cell as it was.", "In our tests the cohesive energies of 22 transition metals missed by 0.4 eV per atom on average, and a compound carries its elements' errors in proportion.", "Without spin–orbit coupling, which lowers free atoms of Tl, Pb, Bi and Po, the cohesive energy is too high.", "A label such as S1 counts that element's sites, in the structure's order.", "Our list of phases has no other structure of this formula, so none was compared.", "Without a U, the gap in r²SCAN+rVV10 of a compound with moments on an open d shell can be several times too narrow.", "r²SCAN+rVV10 can choose the wrong magnetic order, or give one to a crystal that really has none."], "caution": "Some of these results are doubtful; see the notes after them.", "values": {"formation_energy_eV_per_atom": -0.595, "energy_above_hull_meV_per_atom": 52, "cohesive_energy_eV_per_atom": 3.57, "band_gap_eV": 1.31, "gap_is_direct": false, "least_direct_gap_eV": 1.35, "density_g_per_cm3": 4.99, "volume_Å3_per_atom": 26.47, "magnetic_order": "antiferromagnetic", "kind_of_order_is_decided_in_this_method": true, "net_moment_μB_per_formula_unit": 0.0, "formation_energy_with_spin_orbit_eV_per_atom": -0.565, "band_gap_with_spin_orbit_eV": 1.22, "dimensions_of_bonding": 3, "is_polar": false, "nearest_neighbours_Å": {"Mn–S": 2.39, "Sb–S": 2.45, "Tl–S": 3.13}, "neighbours": {"Tl": "7 S at 3.13 to 3.39 Å", "Mn": "4 S at 2.39 Å and 2 Mn at 2.91 Å [MnS₄ tetrahedron, angles 105 to 113°]", "Sb": "5 S (1 at 2.45, 2 at 2.66 and 2 at 2.85 Å)", "S1": "1 Mn at 2.39 Å, 2 Sb at 2.66 Å and 3 Tl (1 at 3.32 and 2 at 3.39 Å)", "S2": "3 Sb (1 at 2.45 and 2 at 2.85 Å) and 2 Tl at 3.13 Å", "S3": "3 Mn at 2.39 Å and 2 Tl at 3.23 Å"}, "shortest_distances_of_other_pairs_Å": {"Tl–Mn": 3.73, "Tl–Tl": 3.94, "Sb–Sb": 3.94}, "lowest_mixture_of_other_formulas": [{"formula": "TlSbS2", "space_group": "P-1", "share_of_atoms": 0.667, "formation_energy_eV_per_atom": -0.419}, {"formula": "MnS", "space_group": "F-43m", "share_of_atoms": 0.333, "formation_energy_eV_per_atom": -1.103, "structure_is_from": "the Materials Project"}], "energy_above_that_mixture_meV_per_atom": 52}, "structure": {"cell": {"a": 8.796, "b": 3.941, "c": 9.167, "beta": 91.9}, "sites": [["Tl", "2e", 0.1073, 0.25, 0.1581], ["Mn", "2e", 0.1036, 0.25, 0.565], ["Sb", "2e", 0.5933, 0.25, 0.1723], ["S", "2e", 0.2029, 0.25, 0.8107], ["S", "2e", 0.6277, 0.25, 0.9081], ["S", "2e", 0.832, 0.25, 0.5668]], "relaxed_in": "r²SCAN+rVV10", "before_relaxation": {"source": "a calculated one from the Alexandria database", "space_group": "P2_1/m", "cell": {"a": 9.145, "b": 4.023, "c": 9.422, "beta": 97.9}, "sites": [["Tl", "2e", 0.1521, 0.25, 0.202], ["Mn", "2e", 0.1009, 0.25, 0.5958], ["Sb", "2e", 0.6334, 0.25, 0.1459], ["S", "2e", 0.1671, 0.25, 0.8504], ["S", "2e", 0.5946, 0.25, 0.8811], ["S", "2e", 0.8293, 0.25, 0.523]]}}, "notes_on_the_results": {"notes": ["The crystal's relaxation moved far from the starting structure.", "Through its 7 S, Tl shares faces with 2 Tl, edges with 2 Tl, 3 Mn and 4 Sb, and corners with 3 Mn and 4 Sb. Through its 4 S, Mn shares edges with 3 Tl and 2 Mn, and corners with 3 Tl, 2 Mn (Mn–S–Mn 111°) and 2 Sb. Through its 5 S, Sb shares edges with 4 Tl and 4 Sb, and corners with 4 Tl and 2 Mn.", "The strongest bonds, judged by their lengths, form a three-dimensional network, which would be layers without the Sb–S bonds of 2.85 Å or more.", "The formation energy is relative to hcp Tl, antiferromagnetic δ-Mn (lower in r²SCAN+rVV10 than its usual form), rhombohedral Sb and orthorhombic S₈.", "The MnS in the mixture lies 13 meV per atom below its usual form, which is in space group Fm-3m (COD 9008675).", "The band gap is indirect, from the zone-boundary point k = (0.5, 0, −0.5) to a point near k = (0.13, 0, −0.24). The least direct gap lies at a point near k = (0.18, 0, −0.42). Here k is in the reciprocal axes of the conventional cell."], "on_the_method": {"known_error": "On compounds with a large volume per atom in our tests, it missed measured formation enthalpies by 0.06 eV per atom and volumes by 1.7% on average. Its competing phases and elements may have used any of our builds. Put on one zero, their energies agreed within 0.13 meV per atom in nine of ten, but about one magnetic run in fifty ended in another state."}}, "run_times": {"relaxation_and_ground_state": ["The learned potential PET-OMat, first guess at the structure, which DFT may not use (12 atoms): 9 s on 4 vCPUs (Intel Xeon).", "Our DFT code, r²SCAN+rVV10 single point, 7 runs (12 atoms, spin-polarised): from 16 s (24 k-points, light settings) to 22 s (36 k-points, light settings) on 4 vCPUs (Intel Xeon), summing to 2.3 min.", "Our DFT code, r²SCAN+rVV10 single point, 26 runs (spin-polarised, light settings): from 7 s (12 atoms, 96 k-points) to 49 s (48 atoms, 18 k-points) on 16 vCPUs, summing to 6.8 min.", "Our DFT code, r²SCAN+rVV10 relaxation, 9 runs (spin-polarised): from 19 s (12 atoms, 126 k-points, 2 steps) to 2.8 min (48 atoms, 8 k-points, 17 steps) on 16 vCPUs, summing to 7.4 min.", "Our DFT code, r²SCAN+rVV10 single point with band energies, 4 runs (12 atoms, spin-polarised): from 9 s (24 k-points, bands at 15 k-points) to 45 s (126 k-points, bands at 48 k-points) on 16 vCPUs (Intel Xeon), summing to 1.9 min.", "Our DFT code, r²SCAN+rVV10+SOC single point with band energies (12 atoms, 24 k-points, bands at 15 k-points): 16 s on 16 vCPUs (Intel Xeon).", "Together these used 4.5 vCPU-hours."]}}